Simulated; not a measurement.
{"material": "GdB₂ on GaN(0001)", "family": "contacts to nitride semiconductors", "design": {"semiconductor": "GaN", "face": "(0001)", "contact": "GdB2"}, "name": "GdB₂ on GaN(0001)", "semiconductor": "GaN", "semiconductor_face": "(0001)", "contact": "GdB2", "contact_structure": "relaxed from COD 1510702", "contact_space_group": "P6/mmm", "spin": "none, so any magnetic order is left out", "terminating_element": null, "segregated_element": null, "method": "Periodic cells of alternating semiconductor and contact, each with two interfaces and its own orientation of the contact, which takes the strain. The learned potential PET-MAD chose each cell's endings and arrangement. Our DFT code then relaxed all but the semiconductor's middle in r²SCAN (PAW, 480 eV). That build's own runs of the bulk crystals set its energies and levels against tables of the crystals' lattices, energies of formation and HSE06 band edges. A barrier joins r²SCAN's Fermi level to the bulk's HSE06 band edges through the electrostatic potential in that middle, with spin–orbit coupling in the valence edge. It is the named face's, and the interface energy is the mean of that face's and the opposite one's. The interface energy is against the bulk semiconductor and the strained contact, whose strain energy is the learned potential's, at the chemical potentials given, which are in the middle of any range that is left free, and against the pure element for any added atoms. That with no reservoir has each cell at the potentials that favour it least, of those that the two crystals allow. A relaxation has settled once its forces are under 0.12 eV/Å and the next step promises under 0.03 eV, or once they are under 0.35 eV/Å and two steps have gained under 0.03 eV.", "check_against_measurements": {"summary": "This method failed its comparison with measurements on such contacts. Against published electron barriers of 13 contacts on GaN and AlN, it was 1.16 eV off (root mean square), though studies of n-type and p-type layers differ by more than that among themselves. Within one study, the difference between two contacts was 1.00 eV off, which is worse than the 0.42 eV of predicting none. AlGaN₂, BN, most compounds and interface energies are unchecked. That comparison came before the search was made to favour stoichiometric faces, and a rerun of most of its cases was still worse than predicting none. The calculated gaps of GaN and AlN are 3.15 and 5.61 eV, against a measured 3.43 (Liu et al., MRS Proceedings) and 6.02 (Physical Review B 82, 075208, 2010). So these values are this method's, and aren't known to be a real contact's.", "properties": {}}, "notes": ["on this polar face the barrier is rough, as the potential's slope in the semiconductor's middle is followed in a straight line to the face", "the 4f electrons of Gd are held in the core, as for a trivalent atom", "every interface is clean and at 0 K; the search lets the outer 3 to 4 Å of each crystal mix, which for a reactive metal can take up most or all of the contact, as that may be only 11 Å thick", "the search is short and can miss the lowest arrangement, and the barriers have no image lowering or band bending", "the k-mesh is shifted to leave out the zone's centre, so states at a band's very edge aren't sampled; a negative barrier means that the Fermi level lies in the band, and its size is rough", "VASP supplied the band edges' small steps from the k-mesh to the true extrema, and the spin–orbit shift", "the learned potential was given Y in place of Gd", "in choosing the cells, any more or less N than a stoichiometric face has was priced at whichever end of the semiconductor's range of chemical potentials favours it least", "the search could add or remove outer atoms, so the element that meets the contact needn't be the one that usually ends this face"], "caution": "Some of these results are doubtful; see the notes after them.", "electron_barrier_eV": 1.24, "hole_barrier_eV": 1.92, "hse06_band_gap_eV": 3.15, "interface_energy_J_per_m2": -0.18, "interface_energy_with_no_reservoir_J_per_m2": 1.48, "values_are": "means over the cells", "cells_without_a_result": 0, "barrier_standard_error_eV": 0.27, "barrier_standard_error_is": "from the 0.27 eV by which such a contact's cells usually scatter", "chemical_potentials_against_the_elements_eV": {"Ga": -0.65, "N": -0.65, "Gd": -0.84, "B": -0.42}, "cells": [{"contact_face": "(0001)", "contact_strains_percent": [-3.8, -3.8], "area_angstrom2": 26.4, "formula": "B18Ga25Gd14N27", "electron_barrier_eV": 1.24, "hole_barrier_eV": 1.92, "interface_energy_J_per_m2": -0.18, "rough_electron_barrier_at_the_opposite_face_eV": 0.05, "k_mesh": [6, 6, 1], "largest_force_eV_per_angstrom": 0.071, "relaxation_settled": true, "thickest_mixed_layer_angstrom": 1.1, "contact_atoms": 32, "contact_atoms_over_3.6_angstrom_from_the_semiconductors": 24, "structure_from_the_learned_potential": {"lattice_angstrom": [[0.0, 5.523, 0.0], [-4.783, -2.761, 0.0], [1.598, 0.874, 38.032]], "species": ["B", "B", "B", "B", "B", "B", "Gd", "Gd", "Gd", "N", "N", "N", "Ga", "Ga", "Gd", "N", "N", "N", "Ga", "Ga", "Ga", "N", "N", "N", "Ga", "Ga", "Ga", "N", "N", "N", "Ga", "Ga", "Ga", "N", "N", "N", "Ga", "Ga", "Ga", "N", "N", "N", "Ga", "Ga", "Ga", "N", "N", "N", "Ga", "Ga", "Ga", "Ga", "N", "N", "N", "Ga", "Ga", "Gd", "Ga", "Ga", "N", "N", "N", "Gd", "Gd", "Gd", "B", "B", "B", "B", "B", "B", "Gd", "Gd", "Gd", "B", "B", "B", "B", "B", "B", "Gd", "Gd", "Gd"], "cartesian_positions_angstrom": [[-4.771, 2.751, -14.743], [-3.174, -0.007, -14.742], [-4.77, -0.929, -14.737], [-1.585, 2.754, -14.743], [-1.582, 4.593, -14.738], [-3.176, 1.832, -14.738], [-3.173, 3.673, -12.86], [-4.77, 0.918, -12.861], [-1.585, 0.911, -12.86], [-3.066, 0.064, -11.091], [-4.774, 2.624, -11.092], [-1.699, 2.824, -11.088], [-3.179, 1.837, -10.22], [-1.585, 4.599, -10.221], [-4.772, -0.925, -10.045], [-3.185, 1.841, -8.246], [-1.591, 4.602, -8.247], [-4.78, -0.92, -7.885], [-4.78, 2.73, -7.44], [-1.62, 2.778, -7.44], [-3.157, 0.017, -7.44], [-3.16, 0.017, -5.518], [0.001, -0.03, -5.519], [-1.619, 2.777, -5.519], [0.002, 1.842, -4.885], [-1.593, -0.92, -4.84], [-3.187, 1.842, -4.84], [0.0, 1.841, -2.917], [-1.594, -0.92, -2.917], [-3.188, 1.841, -2.917], [-3.188, 0.0, -2.277], [0.0, 0.0, -2.277], [-1.594, 2.761, -2.277], [-3.188, 0.0, -0.32], [0.0, 0.0, -0.32], [-1.594, 2.761, -0.32], [0.0, 1.841, 0.32], [-1.594, -0.92, 0.32], [-3.188, 1.841, 0.32], [0.0, 1.841, 2.277], [-1.594, -0.92, 2.277], [-3.188, 1.841, 2.277], [-3.188, 0.0, 2.917], [0.0, 0.0, 2.917], [-1.594, 2.761, 2.917], [-3.19, -0.001, 4.878], [-0.002, -0.002, 4.878], [-1.597, 2.76, 4.98], [0.045, 1.813, 5.491], [-1.596, -0.868, 5.492], [-3.237, 1.813, 5.492], [-1.598, 2.76, 7.59], [-3.235, 1.814, 7.518], [-1.597, 4.65, 7.512], [0.041, 1.814, 7.514], [-3.189, -0.004, 8.289], [-4.789, 2.759, 8.289], [-1.586, 2.695, 10.604], [-3.182, -0.049, 10.883], [-4.777, 2.714, 10.884], [-3.214, 3.646, 11.818], [-1.591, 0.828, 11.835], [-4.748, 0.887, 11.82], [-3.181, 1.784, 13.502], [-4.773, -0.977, 13.502], [-1.586, 4.546, 13.502], [-4.772, 2.703, 15.395], [-3.177, -0.058, 15.395], [-1.583, 2.702, 15.396], [-3.179, 3.625, 15.412], [-1.584, 0.863, 15.414], [-4.772, 0.864, 15.412], [-1.584, 4.546, 17.382], [-3.178, 1.785, 17.382], [-4.772, -0.976, 17.382], [-4.77, 0.865, 19.346], [-1.581, 0.865, 19.346], [-3.175, 3.626, 19.346], [-1.58, 2.704, 19.345], [-3.174, -0.057, 19.345], [-4.769, 2.704, 19.345], [-1.581, 4.548, 21.313], [-3.175, 1.786, 21.313], [-4.769, -0.975, 21.313]]}, "structure_relaxed_in_r2scan": {"lattice_angstrom": [[0.0, 5.523, 0.0], [-4.783, -2.761, 0.0], [1.612, 0.873, 38.476]], "species": ["B", "B", "B", "B", "B", "B", "Gd", "Gd", "Gd", "N", "N", "N", "Ga", "Ga", "Gd", "N", "N", "N", "Ga", "Ga", "Ga", "N", "N", "N", "Ga", "Ga", "Ga", "N", "N", "N", "Ga", "Ga", "Ga", "N", "N", "N", "Ga", "Ga", "Ga", "N", "N", "N", "Ga", "Ga", "Ga", "N", "N", "N", "Ga", "Ga", "Ga", "Ga", "N", "N", "N", "Ga", "Ga", "Gd", "Ga", "Ga", "N", "N", "N", "Gd", "Gd", "Gd", "B", "B", "B", "B", "B", "B", "Gd", "Gd", "Gd", "B", "B", "B", "B", "B", "B", "Gd", "Gd", "Gd"], "cartesian_positions_angstrom": [[-4.791, 2.767, -14.878], [-3.197, 0.006, -14.878], [-4.791, -0.914, -14.882], [-1.604, 2.768, -14.878], [-1.604, 4.609, -14.876], [-3.198, 1.847, -14.876], [-3.192, 3.685, -12.987], [-4.796, 0.934, -12.987], [-1.612, 0.927, -12.988], [-3.048, 0.079, -11.07], [-4.78, 2.602, -11.07], [-1.73, 2.841, -11.074], [-3.186, 1.841, -10.259], [-1.592, 4.602, -10.259], [-4.781, -0.92, -10.084], [-3.187, 1.841, -8.224], [-1.593, 4.602, -8.224], [-4.782, -0.92, -7.862], [-4.782, 2.725, -7.453], [-1.625, 2.779, -7.453], [-3.156, 0.018, -7.453], [-3.162, 0.015, -5.506], [0.0, -0.03, -5.506], [-1.619, 2.776, -5.506], [0.001, 1.841, -4.902], [-1.594, -0.921, -4.849], [-3.188, 1.841, -4.849], [0.0, 1.841, -2.917], [-1.594, -0.92, -2.917], [-3.188, 1.841, -2.917], [-3.188, 0.0, -2.277], [0.0, 0.0, -2.277], [-1.594, 2.761, -2.277], [-3.188, 0.0, -0.32], [0.0, 0.0, -0.32], [-1.594, 2.761, -0.32], [0.0, 1.841, 0.32], [-1.594, -0.92, 0.32], [-3.188, 1.841, 0.32], [0.0, 1.841, 2.277], [-1.594, -0.92, 2.277], [-3.188, 1.841, 2.277], [-3.188, 0.0, 2.917], [0.0, 0.0, 2.917], [-1.594, 2.761, 2.917], [-3.188, -0.004, 4.849], [0.001, -0.003, 4.849], [-1.594, 2.758, 4.885], [0.022, 1.825, 5.51], [-1.594, -0.899, 5.508], [-3.209, 1.824, 5.509], [-1.594, 2.757, 7.934], [-3.232, 1.808, 7.452], [-1.594, 4.647, 7.449], [0.045, 1.808, 7.454], [-3.186, -0.008, 8.237], [-4.782, 2.752, 8.237], [-1.583, 2.72, 10.754], [-3.178, -0.036, 10.903], [-4.774, 2.724, 10.903], [-3.274, 3.699, 11.863], [-1.584, 0.767, 11.871], [-4.676, 0.938, 11.866], [-3.177, 1.807, 13.611], [-4.781, -0.956, 13.612], [-1.59, 4.557, 13.611], [-4.773, 2.72, 15.534], [-3.178, -0.041, 15.533], [-1.583, 2.719, 15.547], [-3.185, 3.644, 15.532], [-1.588, 0.88, 15.531], [-4.776, 0.882, 15.531], [-1.586, 4.562, 17.556], [-3.181, 1.8, 17.555], [-4.775, -0.961, 17.555], [-4.79, 0.888, 19.563], [-1.602, 0.888, 19.564], [-3.196, 3.649, 19.564], [-1.572, 2.711, 19.558], [-3.166, -0.05, 19.563], [-4.76, 2.712, 19.56], [-1.584, 4.559, 21.574], [-3.181, 1.801, 21.574], [-4.776, -0.962, 21.574]]}}], "notes_on_the_results": {"notes": ["a negative interface energy may mean that the two crystals gain by reacting, or may come from where a free chemical potential was put in its range. The barrier is that of the arrangements found, and another search could give a different one", "the search could add or remove atoms at the chemical potentials given, as if from a reservoir, and the interface energy includes what that gained; had the two crystals been their only source, with pure elements left over, the same cells would give 1.48 J/m², or less if those elements reacted in turn", "the bulk lattices, and any relaxation that isn't's, with its printed forces, are from older builds, which hold a lanthanide's 4f shell in the core by other PAW files: pslibrary's, with an added f projector"]}, "run_times": ["structure search with the learned potential PET-MAD, 2 runs (84 to 202 atoms): 537 to 989 s each on 16 vCPUs (AMD EPYC, Intel Xeon).", "r²SCAN relaxation in our DFT code (84 atoms): 1,180 s on 16 vCPUs (Intel Xeon).", "r²SCAN single point of a contact's cell in our DFT code (84 atoms): 92 s on 16 vCPUs (Intel Xeon).", "r²SCAN single point of the bulk semiconductor in our DFT code (4 atoms): 3 s on 16 vCPUs (AMD EPYC).", "r²SCAN single points of the bulk references in our DFT code, 4 runs (2 to 12 atoms): 4 to 6 s each on 8 vCPUs (AMD EPYC).", "r²SCAN single points of the bulk references in our DFT code, 2 runs (2 to 4 atoms): 5 to 7 s each on 16 vCPUs (AMD EPYC)."]}